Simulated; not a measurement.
{"formula": "SbAsS3", "space_group": "Pnma", "property": "surface energy and band edges", "of": {"face": "(1 0 2)", "termination": "half a plane of S, with Sb at 1.14 Å beneath it as cut"}, "method": {"name": "r²SCAN+rVV10 on a slab, with HSE06 for the band edges that are marked so", "program": "dft", "known_error": "In our tests on ten faces, ionisation energies were on average 0.4 eV off in HSE06 and 0.8 in r²SCAN, and up to 1.1 and 1.7 too low (MgO), and seven faces' affinities 0.3 and 0.4 eV off on average, and up to 0.9 and 1.2; the surface energy is untested."}, "notes": ["The band edges are the crystal's own, and leave out the face's states in the gap.", "Layers, chains or molecules can stay where the learned potential left them, with forces under the limit, so the outer atoms' moves are unsure.", "The cut leaves half of one plane on each side, and a face that ends in a whole plane can have very different values.", "The cut breaks only long contacts, 2.1 Sb–S (3.20 Å) per nm², for the two new faces together.", "The slab is bare and stoichiometric. A learned potential (PET-OMat) chose its cut and starting positions, from which r²SCAN+rVV10 relaxed it, with its middle held. A reconstruction may have been missed.", "The values leave out spin–orbit coupling.", "The remaining notes are on the crystal's structure and ground state.", "The gap in r²SCAN+rVV10 is typically 20 to 30% too narrow, by our tests."], "values": {"surface_energy_J_per_m2": 0.25, "ionisation_energy_eV": 5.56, "electron_affinity_eV": 4.06, "ionisation_energy_hse06_eV": 5.78, "electron_affinity_hse06_eV": 3.88, "gap_at_face_eV": 1.14, "empty_surface_states_below_conduction_bottom_eV": 0.35, "tensile_surface_stress_averaged_over_directions_N_per_m": 0.2, "outer_atoms_move_out_from_slab_middle_A": {"S": 0.0}}, "structure": {"cell": {"a": 11.289, "b": 3.71, "c": 11.301}, "sites": [["Sb", "4c", 0.175, 0.25, 0.025], ["As", "4c", 0.0451, 0.25, 0.6256], ["S", "4c", 0.1185, 0.25, 0.4399], ["S", "4c", 0.3207, 0.25, 0.196], ["S", "4c", 0.4353, 0.25, 0.6268]], "relaxed_in": "r²SCAN+rVV10", "starting_structure": "a calculated one from the Alexandria database", "slab": {"atoms": 80, "thickness_A": 20.2, "surface_cell": {"a": 3.71, "b": 25.25, "gamma": 90.0}}}, "ground_state": {"method": "r²SCAN+rVV10", "program": "dft", "energy_above_hull_meV_per_atom": 36, "magnetic_order": "none"}, "notes_on_the_results": {"notes": ["Another cut of this face gives 0.25 J/m², as the mean of its two sides."]}, "run_times": {"this_property": ["The learned potential PET-OMat, first guess at the structure, which DFT may not use (20 atoms): 8 s on 4 vCPUs (Intel Xeon).", "The learned potential PET-OMat, screening and relaxations of candidate slabs, 4 runs: from 1.9 min (at most 128 atoms, 1 face) to 7.2 min (at most 128 atoms, 12 faces) on 16 vCPUs, summing to 15 min.", "r²SCAN+rVV10 relaxation in a fixed cell, 2 runs (10 k-points, cell with vacuum): 94 s (40 atoms, 9 steps) and 98 s (20 atoms, 8 steps) on 4 vCPUs.", "r²SCAN+rVV10 single point, 5 runs: from 12 s (20 atoms, 30 k-points) to 92 s (40 atoms, 12 k-points, cell with vacuum) on 4 vCPUs (Intel Xeon), summing to 3.2 min.", "r²SCAN+rVV10 relaxation in a fixed cell, 6 runs (cell with vacuum): from 25 s (40 atoms, 10 k-points, 7 steps) to 1.9 min (80 atoms, 5 k-points, 7 steps) on 16 vCPUs (AMD EPYC), summing to 5.9 min.", "r²SCAN+rVV10 single point, 10 runs (cell with vacuum): from 11 s (40 atoms, 4 k-points) to 51 s (80 atoms, 6 k-points) on 16 vCPUs (AMD EPYC), summing to 5.0 min.", "r²SCAN+rVV10 single point (20 atoms, 8 k-points, cell with vacuum): 19 s on 4 vCPUs (AMD EPYC).", "r²SCAN+rVV10 single point with band energies, 4 runs (cell with vacuum): from 34 s (40 atoms, 12 k-points, bands at 21 k-points) to 2.2 min (80 atoms, 6 k-points, bands at 15 k-points) on 16 vCPUs (AMD EPYC), summing to 5.0 min.", "r²SCAN+rVV10 single point with band energies, 2 runs (20 atoms, bands at 1 k-point): 19 s (24 k-points) and 20 s (32 k-points) on 4 vCPUs (AMD EPYC).", "HSE06 single point with band energies (20 atoms, 32 k-points, bands at 4 k-points): 33 s on 32 vCPUs (AMD EPYC).", "HSE06 single point, 4 runs (cell with vacuum): from 46 s (20 atoms, 8 k-points) to 3.5 min (60 atoms, 4 k-points) on 16 vCPUs (AMD EPYC), summing to 8.3 min.", "Together these used 11 vCPU-hours.", "These runs were for 4 cuts of its faces together."]}}